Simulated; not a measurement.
{"formula": "Rb2Zn2AsP", "space_group": "P-6m2", "property": "point defect", "of": {"defect": "Cr on Zn's site", "site": ["Zn", "1c", "1/3", "2/3", 0]}, "method": {"name": "r²SCAN+rVV10 supercell at one k-point, searched from several starting structures in PBEsol, corrected for its size, and set against HSE06's band edges", "program": "VASP 6.6.1, with our DFT code for the band edges and the permittivity, and pydefect 0.10.1 for the correction", "known_error": "Twenty-nine levels of Ti to Cu, nearly all in tetrahedral semiconductors, were 0.2 eV from measured ones on average, but both in gaps of over 3.5 eV were 0.8 too high; formation energies were 0.5 eV off for Schottky and Frenkel pairs, nearly all in halides, and a like calculation of neutral oxygen vacancies was 0.8 eV off."}, "notes": ["Charges from +4 to −2 were calculated, in a supercell of 54 atoms whose images lie 10.8 Å apart. There, at one mean-value k-point, away from Γ, VASP relaxed 38 defect structures with PBEsol, and then, with r²SCAN+rVV10, the best at each charge that the defect held. A relaxation stops, often at its first step in the second functional, once it is predicted to gain under 4 meV more in the first or 8 meV in the second, and that gain is counted. One that runs out of steps may have up to 50 meV left. The size correction (after Kumagai and Oba) uses a static permittivity of 6.7 to 13.0 by axis. Of two sites it is on the one that is lowest at a charge of +4, by 0.59 eV in PBEsol. Its other charges were started only there, and on another site its levels may differ.", "Only the nearest neighbours are listed, so longer bonds may be left out."], "caution": "Some of these results are doubtful; see the notes after them.", "structure": {"cell": {"a": 4.144, "c": 10.777}, "sites": [["Rb", "2g", 0, 0, 0.2472], ["Zn", "1c", "1/3", "2/3", 0], ["Zn", "1f", "2/3", "1/3", 0.5], ["As", "1d", "1/3", "2/3", 0.5], ["P", "1e", "2/3", "1/3", 0]], "relaxed_in": "r²SCAN+rVV10", "starting_structure": "a calculated one from the Open Quantum Materials Database"}, "values": {"host_band_gap_eV": 1.18, "stable_charges": [0, -1], "further_charges_may_be_stable": true, "transition_levels": [{"charges": "0/-1", "above_valence_band_eV": 1.01, "below_conduction_band_eV": 0.17}], "formation_energy_with_fermi_level_at_valence_band_top_eV": {"0": 0.92, "-1": 1.92}, "formation_energy_with_fermi_level_in_mid_gap_eV": 0.92, "growth_for_these_energies": {"favours_the_defect": "most", "chemical_potentials_from_elements_at_0_K_eV": {"Cr": -0.08, "Zn": -0.23}, "in_equilibrium_with": ["the phases into which the crystal would decompose, in its place", "solid RbZnAs (structure by analogy)", "solid RbZnP (structure by analogy)", "solid Cr₄P₃ (structure by analogy)", "solid Cr₂P from the Materials Project", "solid Rb₄ZnAs₂ (structure by analogy)"]}, "unpaired_electrons": {"0": 4, "-1": 5}, "capture_of_a_carrier": {"charge_before": -1, "captures": "hole", "zero_phonon_line_eV": 1.01, "relaxation_energy_eV": 0.19, "mean_phonon_energy_meV": 26, "huang_rhys_factor": 7.6, "classical_barrier_to_nonradiative_capture_eV": 0.85, "emission_peak_if_radiative_eV": 0.81, "emission_width_at_300_K_eV": 0.24}}, "ground_state": {"method": "r²SCAN+rVV10", "program": "our DFT code", "energy_above_hull_meV_per_atom": 7, "magnetic_order": "none"}, "notes_on_the_results": {"notes": ["Aligned by the mean electrostatic potential, HSE06's valence-band top lies 0.23 eV below r²SCAN+rVV10's, and its conduction-band bottom 0.14 eV above r²SCAN+rVV10's, whose gap is 0.81 eV with the supercell's settings. Unless it is said below, a deep level stays put while those edges move, so its depth changes by that edge's shift.", "At a charge of 0, with four unpaired electrons and 89% of the atoms' spin on one Cr, it has 3 P at 2.42 to 2.46 Å, where Zn had 3 P at 2.39 Å. At a charge of −1, with five unpaired electrons and 89% of the atoms' spin on one Cr, it has 3 P at 2.46 Å, where Zn had 3 P at 2.39 Å.", "These energies put the crystal 7 meV per atom above its competing phases of other formulas, which is within the functional's error, so it is taken as level with them, which narrows the chemical potentials' range or fixes them.", "At a charge of −1 the defect can capture a hole from the valence-band top, which frees 1.01 eV. The atoms then move, by 1.9 amu^½ Å in mass-weighted distance, and give 0.19 eV to phonons, so the emission peaks at 0.81 eV. Of that relaxation, 0.08 eV is the correction for the cell's size, mostly for the ions' polarisation beyond it. The motion and its forces are only those within the cell. By the forces that set off that motion, the phonons' mean energy is 26 meV, and so the Huang–Rhys factor is 7.6. That makes the band 0.17 eV wide at half its height in the cold, and 0.24 eV at 300 K. The two states' parabolas cross 0.85 eV up, which is the classical barrier to capture without light. Any error in HSE06's gap passes into these energies. Stiff modes rule the phonons' mean energy, so the Huang–Rhys factor is a lower bound. This isn't the light of a transition within Cr's own d or f shells, which wasn't calculated. In our tests in GaN, this method's emission peaks were 0.15 to 0.9 eV too low.", "Where Cr has a partly filled d or f shell, its levels are less sure, since r²SCAN misplaces such a shell. At a charge of +1 a state with five unpaired electrons lay lowest in PBEsol, but had some of its charge in a band. So the one that was kept, with one unpaired electron, may be an excited state, and that charge more stable than it seems.", "With the Fermi level at the valence-band top, the formation energy is 3.03 eV at a charge of +2, 1.98 eV at +1 and 6.39 eV at −2. By these runs those charges are never stable, and in a larger cell the defect may not keep them.", "The remaining notes are on the crystal's structure and ground state.", "At its size, the gap in r²SCAN+rVV10 is typically 20 to 40% too narrow, by our tests, and can be under half the real one."]}, "run_times": {"this_property": ["Our DFT code, r²SCAN single point, 2 runs (6 atoms): 12 s (324 k-points) and 13 s (108 k-points) on 4 vCPUs (Intel Xeon).", "Our DFT code, r²SCAN single point with band energies, 3 runs (6 atoms): from 11 s (192 k-points, bands at 3 k-points) to 33 s (192 k-points, bands at 87 k-points) on 4 vCPUs (Intel Xeon), summing to 56 s.", "Our DFT code, HSE06 single point with band energies (6 atoms, 147 k-points, bands at 1 k-point): 38 s on 16 vCPUs (Intel Xeon).", "Our DFT code, r²SCAN DFPT Γ-point phonons, permittivity and Born charges with their ground state (6 atoms, 192 k-points, 3,200-point k-mesh for the density and further k-points of its own for the field's response): 1.7 min on 16 vCPUs (Intel Xeon).", "pydefect, finite-size charge corrections, 40 runs: 1 to 3 s each on 4 vCPUs, summing to 84 s.", "Its runs, timed or not, include those on the perfect crystal, and any on an element, but not those behind its hull of competing phases."]}}